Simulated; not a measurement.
{"step": "SiH2OC(CH3)(CHC(CH3)(O))* → acac* + SiH2*", "abbreviations": {"acac": "acetylacetonate, C5H7O2"}, "face": "NiSi(010)", "about": "Part of a network of reactions for the thermal atomic layer deposition of NiSi on itself. The slab was cut from the crystal at rev-vdW-DF2's lattice (a = 5.156, b = 3.364, c = 5.600 Å), and is 6.7 Å thick, with its lowest 40% of atoms held and Ni and Si outermost. In rev-vdW-DF2 its surface energy is 16% above that of the lowest face that was tried, (111), at chemical potentials midway between those of the film's equilibria with its two neighbouring solids. In rev-vdW-DF2's tests of this slab with Cl, CO and an adatom, a finer k-mesh than the energies' moved an energy of adsorption by up to 0.01 eV (0.9%), a wider cell (where the site was the same) by 0.05 eV (3.9%), and more held layers by 0.03 eV (2.3%), where the percentages are of those energies' mean size. Large adsorbates in the wide cell also shift the top atoms sideways, by up to 0.5 Å, which those tests don't cover. ", "method": "Plane-wave PAW DFT in our DFT code. rev-vdW-DF2 made the structures and vibrations, from starts that learned potentials proposed, and r²SCAN+rVV10, optB88-vdW and RPBE are single points on those structures. optB88-vdW is close kin to rev-vdW-DF2, so their agreement shows little, and RPBE has no dispersion, so it binds large fragments too weakly. A star marks what is adsorbed. Each fragment is alone in its cell on a clean face, where a film that grows is crowded and rough. Energies are electronic, with no zero-point energy unless they say so. The slab is Ni40Si40, with its lowest 32 atoms held, in a cell of 1.16 nm² by 25 Å, with a dipole correction. Its k-mesh is 2×2 shifted for structures and 3×3 shifted for energies, which are extrapolated from a Gaussian smearing of 0.2 eV. Each energy had a search for lower electronic states. rev-vdW-DF2's also tested for a magnet, and the other methods have spin only where it found one. Wavenumbers are with the slab held still, so by the reduced mass the stretch of a bond to one of its atoms is too low, by up to about half where that atom is much the lighter. Reactants and products are each at their lowest found, and apart, from runs that aren't among those timed here. Atoms count as bonded within 1.22 times the sum of their covalent radii plus 0.1 Å, and hollows of different stacking aren't told apart.", "search": "The learned potential PET-MAD began 18 scans and 40 guesses with the bonds half made, and refined the lowest, which it also tried at 24 other places. Another learned potential climbed from 32 copies of the lowest tops. DFT tried 1 of the lowest paths, and a lower one may exist. Moves between sites and conformers are taken to be faster than the step. One calculator jumped between all these structures, which is the likely cause of any warning on its trajectory's energy.", "known_errors": ["Against 15 barriers of small molecules on Ru, Rh, Ir and NiAl, derived from measurements (three are those of functionals that match molecular beams, one of them RPBE), the mean absolute error was 0.41 eV (46% of the mean size) in rev-vdW-DF2, 0.50 (55%) in r²SCAN+rVV10, 0.35 (39%) in optB88-vdW and 0.16 (18%) in RPBE. On average rev-vdW-DF2 put the 7 from the gas 0.56 eV (77%) too low, the 5 splittings on the surface 0.29 eV (31%) too low and the 3 recombinations 0.28 eV (22%) too high. In rev-vdW-DF2, 29 differences between them of over 0.2 eV (0.87 on average) were 58% off, and 86% had the right sign. So rev-vdW-DF2 missed our pass mark (0.2 eV and 25%, with differences under 50% off and 85% right in sign). RPBE met it. Trends between faces are barely tested. No measured case had a halogen, a precursor or a large ligand, or was on Mo or a silicide.", "A random 162 steps were searched again on PET-MAD alone, about three times as hard and from another seed. In rev-vdW-DF2 its top was over 0.1 eV lower (about 14% of a typical barrier) in 24, and that much higher in 11. Only 10 of the lower ones were converged saddles that lead to the products, and those were at most 0.5 eV lower.", "As a test of the program alone, VASP made r²SCAN+rVV10 single points on the same structures for 1099 steps of smaller fragments without spin. Its barriers differed from our DFT code's by a mean 0.004 eV (0.6% of their mean size), and by at most 0.03."], "outcome": "The top is a saddle that was converged on DFT's forces, with a negative curvature along its mode. DFT relaxations from its two sides gave the structures before and after it. Those could stop at 0.05 eV/Å, so either may be a shelf and no true minimum.", "top_above_the_reactants_eV": {"rev-vdW-DF2": 0.12, "r²SCAN+rVV10": 0.13, "optB88-vdW": 0.12, "RPBE": 0.09, "range": "0.04 eV, 35% of their mean size (0.01 eV without RPBE)"}, "reaction_energy_eV": {"rev-vdW-DF2": -0.45, "r²SCAN+rVV10": -0.63, "optB88-vdW": -0.51, "RPBE": -0.64, "range": "0.19 eV, 34% of their mean size (0.18 eV without RPBE)", "signs": "agree"}, "rates": {"about": "By transition-state theory, at kT/h over the highest in free energy of the top and the two sides, with no tunnelling, diffusion or count of equivalent paths. Where two fragments meet, a constant is per site, and is to be multiplied by both coverages. The adsorbate's atoms vibrate harmonically on a rigid slab, with imaginary modes and those under 50 cm⁻¹ raised to that, which understates the entropy of what is loosely bound.", "°C": [200, 300, 400], "forward": {"rev-vdW-DF2_zero_point_change_to_the_top_eV": -0.02, "rev-vdW-DF2_prefactor_over_the_top_at_300_°C_per_s": "6.6e+12", "log10_rate_constant_per_s": {"rev-vdW-DF2": [11.7, 11.9, 12.1], "r²SCAN+rVV10": [11.6, 11.8, 12.0], "optB88-vdW": [11.7, 12.0, 12.1], "RPBE": [12.1, 12.2, 12.3], "range": [0.5, 0.4, 0.3], "range_without_RPBE": [0.1, 0.2, 0.1]}}, "backward": {"rev-vdW-DF2_zero_point_change_to_the_top_eV": -0.01, "rev-vdW-DF2_prefactor_over_the_top_at_300_°C_per_s": "2.9e+12", "log10_rate_constant_per_s": {"rev-vdW-DF2": [6.4, 7.5, 8.2], "r²SCAN+rVV10": [4.4, 5.9, 6.8], "optB88-vdW": [5.8, 7.0, 7.8], "RPBE": [4.8, 6.1, 7.1], "range": [2.0, 1.6, 1.4], "range_without_RPBE": [2.0, 1.6, 1.4]}}}, "in_rev-vdW-DF2": {"apart": {"SiH2OC(CH3)(CHC(CH3)(O))*": "C to 1 Ni and 1 Si; O to 1 Si (×2); C to 1 Ni; C to 1 Si; Si to 2 Ni and 1 Si; H to 1 Ni", "acac*": "C to 1 Ni and 1 Si; O to 1 Si (×2); C to 1 Ni; C to 1 Si", "SiH2*": "Si to 1 Ni and 2 Si; H to 1 Ni"}, "along_the_path": {"before": {"eV_against_the_top_on_the_structures_mesh": -0.13, "parting_O14–Si15_Å": 1.88, "bonded": "C to 1 Ni and 1 Si; O to 1 Si (×2); C to 1 Ni; C to 1 Si; Si to 2 Ni and 1 Si; H to 1 Ni"}, "top": {"eV_against_the_top_on_the_structures_mesh": 0.0, "parting_O14–Si15_Å": 2.44, "bonded": "C to 1 Ni and 1 Si; O to 1 Si (×2); C to 1 Ni; C to 1 Si; Si to 2 Ni and 1 Si; H to 1 Ni"}, "after": {"eV_against_the_top_on_the_structures_mesh": -0.12, "parting_O14–Si15_Å": 3.17, "bonded": "C to 1 Ni and 1 Si; O to 1 Si (×2); C to 1 Ni; C to 1 Si; Si to 2 Ni and 1 Si; H to 1 Ni"}}, "at_the_top": {"bonds_to_the_slab_Å": {"C5–Ni(s)": [2.15], "C5–Si(s)": [2.35], "O6–Si(s)": [1.71], "C7–Ni(s)": [2.13], "C9–Si(s)": [2.0], "O14–Si(s)": [1.74], "Si15–Ni(s)": [2.28, 2.39], "Si15–Si(s)": [2.34], "H16–Ni(s)": [1.55]}, "own_bonds_Å": {"C1–C5": 1.5, "C5–O6": 1.42, "C5–C7": 1.4, "C7–C9": 1.51, "C9–C10": 1.53, "C9–O14": 1.48, "Si15–H16": 1.72, "Si15–H17": 1.5}, "bader_charge_e": -1.99, "bader_charges_e": {"C1": 0.04, "C5": 0.36, "O6": -1.3, "C7": -0.1, "C9": -0.12, "C10": 0.03, "O14": -1.28, "Si15": 1.28}, "work_function_eV": {"clean": 5.01, "with_it": 4.36}, "d_band_centre_of_the_bonded_atoms_when_clean_eV": -1.77, "largest_move_of_a_slab_atom_Å": 0.26, "wavenumbers_cm-1": "100i 115 144 168 181 205 234 235 252 285 297 324 334 374 405 473 490 502 523 568 614 650 663 760 809 853 911 990 1000 1009 1032 1060 1108 1131 1242 1349 1351 1405 1412 1428 1432 1472 1727 2101 2907 2935 2958 3008 3024 3027 3029", "structure_Å": "C1 0.00 0.00 2.87; H2 -0.85 0.66 3.06; H3 0.50 -0.23 3.83; H4 -0.37 -0.95 2.45; C5 1.00 0.64 1.95; O6 2.07 -0.21 1.59; C7 1.16 2.02 1.82; H8 0.43 2.64 2.36; C9 2.51 2.69 1.69; C10 3.22 2.48 3.03; H11 3.37 1.40 3.18; H12 4.19 2.97 3.09; H13 2.59 2.86 3.85; O14 2.29 4.15 1.52; Si15 4.35 5.47 1.44; H16 4.89 3.85 1.57; H17 4.52 5.71 2.91; Si(s) 1.60 -0.46 -0.03; Ni(s) 0.08 1.30 0.12; Si(s) 3.62 2.22 0.09; Si(s) 1.55 4.65 0.02; Si(s) 3.65 7.22 0.06; Ni(s) 5.24 3.89 0.06; Ni(s) 5.89 6.34 -0.15"}}, "run_times": ["a search for a fragment's poses with the learned potential PET-MAD (97 atoms): 626 s on 16 vCPUs (AMD EPYC).", "a search for a step's saddles with the learned potential PET-MAD (97 atoms): 1,183 s on 16 vCPUs (AMD EPYC).", "rev-vdW-DF2 search for a saddle and its ends in our DFT code, with the learned potential PET-MAD choosing the steps (97 atoms): 383 s on 16 vCPUs (AMD EPYC).", "rev-vdW-DF2 relaxation of a slab in our DFT code (80 atoms): 40 s on 16 vCPUs (Intel Xeon).", "rev-vdW-DF2 single point on a slab in our DFT code, with a search for lower electronic states, 3 runs (80 to 97 atoms): 38 to 955 s each on 16 vCPUs (Intel Xeon).", "r²SCAN+rVV10 single point on a slab in our DFT code, with a search for lower electronic states, 2 runs (80 to 97 atoms): 477 to 762 s each on 16 vCPUs (Intel Xeon).", "optB88-vdW single point on a slab in our DFT code, with a search for lower electronic states, 2 runs (80 to 97 atoms): 35 to 52 s each on 16 vCPUs (AMD EPYC).", "RPBE single point on a slab in our DFT code, with a search for lower electronic states, 2 runs (80 to 97 atoms): 28 to 42 s each on 16 vCPUs (AMD EPYC).", "searches for saddles and their ends with a learned potential, and not DFT (97 atoms): 25 s on one shared H100.", "rev-vdW-DF2 force constants of an adsorbate by finite differences in our DFT code, 3 runs (97 atoms): 532 to 790 s each on 16 vCPUs (AMD EPYC)."]}